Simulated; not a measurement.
{"property": "binding of a point defect to a dislocation", "host": "CdTe", "host_structure": "zinc-blende", "dislocation": "30° Shockley partial", "burgers_vector": "1/6⟨112⟩, 2.68 Å long", "line": "⟨110⟩", "glide_plane": "{111}", "core": "Te core", "form": "another bonding, which relaxed from the start 'glide set, with its core atoms paired along the line'", "defect": "Li in place of Cd", "series": ["Substitutes for Cd, and its vacancy, at the 30° Shockley partial (Te core) in CdTe, by defect", "Li in place of Cd at the dislocations of CdTe, by dislocation"], "definition": "The defect's energy in the perfect crystal less that at its best place found at the core, each over the same cell without it, so that a positive value means attraction. The defect is defined by the atoms added and removed, and may take any shape. The main value has the Fermi level 57% of the way up each method's own gap, which is about as near to the middle as the clean cores stay neutral in HSE06, and on each side the charge that HSE06 makes stable there, among those found. The cores' own bands keep their filling.", "cell": "A periodic cell of 576 atoms, 18.5 Å long along the line, has two straight dislocations of opposite sign, joined by a ribbon of intrinsic stacking fault. Each lies 22 Å from the nearest other, and the cell was strained to cancel its mean stress, except along the line. The two cores are chemically unlike, and can carry opposite charges, which shifts each one's electrostatic potential. One dislocation takes the defect.", "method": "Plane-wave PAW DFT in our DFT code, at 0 K, with no vibrations or spin–orbit coupling. Every run has a cutoff of 330 eV (the middle of its fade, and below the program's default for many elements), with our DFT code's larger frozen core for Cd and Te, and Gaussian smearing of 0.01 eV. r²SCAN relaxed the structures, at its own lattice. The values in HSE06 and a dielectric-dependent r²SCAN hybrid (13.3% exact exchange, which is 1/ε∞ in r²SCAN) are single points on those. Each supercell's energy follows our DFT code's search for lower electronic states, magnetic ones included. The reference is a perfect supercell of 576 atoms with the same length along the line. Forces are under 0.02 eV/Å, at the k-point (¼, ¼, ¼). Charged cells have Kumagai and Oba's correction, with r²SCAN's static permittivity (a mean of 10.7), and the two cells are aligned by the potential at the atoms farthest from the cores. A charge counts only where our own test finds its carriers bound to the defect, and not spread through the cell or along a core. A carrier that only a hybrid's own relaxation would trap is missed.", "search": "At the core the learned potential PET-MAD made 62 relaxations, from unlike sites and from random leaps. At each charge of the main search another learned potential relaxed 42 starts. DFT relaxed 35 structures: the lowest of those and some sites picked for their strain or bonding, and at other charges its own lowest and some with a bond opened, and some for their likeness to the crystal's best. The perfect crystal was searched likewise, with 5 in DFT.", "known_errors": "This kind of calculation missed its small check against measurements. In Si, r²SCAN binds neutral O 44% and neutral B 90% more strongly than measured, and neutral Au 53% more weakly, though measurements average over sites. A weaker check of sites, mostly against images of nitride alloys, passed with 9 of 10: in eight cases in GaN, AlN and diamond (four from one experiment) r²SCAN puts the solute on the observed side of the core, as its size alone would, and in GaN it picks the dislocation that gathers more Al, but not the one that gathers more Mg. Binding energies in other hosts, and the charge levels, are unchecked. In 15 repeats, a cell with 1.8 times the atoms changed r²SCAN's binding by 0.025 eV (3%) on average, and by up to 0.08 eV (20%) for a charged dopant in GaAs. In 5, a longer line changed it by 0.016 eV (1%) on average. In 29 random cases, two searches from different seeds, one twice as wide and neither with exchanges of atoms, gave main values within 0.05 eV in 25. For a vacancy and an interstitial in SiC they differed by 0.6 and 0.7 eV (19 and 66%). In 6 cases the energy at some charge differed by over 0.1 eV, so the other charges and the levels are less sure. On 67 bindings in 14 semiconductors, r²SCAN in VASP differed by 0.024 eV (2%) on average, and at most by 0.18 eV (43%), for Cu in InP. That leaves out five in which VASP ended in another spin state, and those in which it gave no value. In 58 tests of r²SCAN, PBEsol and RPBE on small cells, these settings gave forces within 0.5% of those at 600 eV with the default cores.", "doubts": ["A charged defect's binding here includes the electrostatic potential of a charged line, which depends on the distance to the other core, and in a real crystal on its screening.", "Some of these results are doubtful; see the notes after them."], "charge": {"at_the_core": 1, "in_the_perfect_crystal": -1}, "binding_energy_eV": {"r²SCAN": 0.01, "HSE06": 0.25, "dielectric-dependent r²SCAN hybrid": 0.01}, "agreement": "At least one is within 0.03 eV of zero, so the sign is unsure. They span 0.24 eV, or 267% of their mean size.", "by_charge": {"+3": {"r²SCAN at the core": "4 Te at 2.70–2.78 Å, 0.0 μB, but not stable while the clean core is neutral, so the core itself may hold these carriers", "r²SCAN in the perfect crystal": "not calculated"}, "+2": {"r²SCAN at the core": "4 Te at 2.69–2.78 Å, 1.0 μB, but not stable while the clean core is neutral, so the core itself may hold these carriers", "r²SCAN in the perfect crystal": "not calculated"}, "+1": {"r²SCAN at the core": "4 Te at 2.70–2.78 Å, 0.0 μB", "r²SCAN in the perfect crystal": "leaves holes in a band"}, "0": {"r²SCAN at the core": "4 Te at 2.71–2.77 Å, 1.0 μB", "r²SCAN in the perfect crystal": "leaves holes in a band"}, "−1": {"r²SCAN at the core": "4 Te at 2.76–2.85 Å, 0.0 μB", "r²SCAN in the perfect crystal": "4 Te at 2.75 Å, 0.0 μB", "binding_eV": {"r²SCAN": -0.16, "HSE06": -0.17}}}, "charge_levels": {"about": "Transitions between the charges that count, in eV above the perfect crystal's valence edge, so with no shallow, hydrogen-like ones. HSE06 has only the charges that r²SCAN makes stable, or nearly so, in or near its gap, at the core or in the crystal. The core's are given only within the window in which the clean core stays neutral, as judged by the clean array's bands and by opening or forming a bond to trap two carriers, with like trials of one. Here it's narrowed by a deeper trap, which separate runs found by relaxing a guest's charged form without the guest.", "r²SCAN": {"crystal's_gap": 1.17, "in_the_perfect_crystal": "none found", "window": [0.55, 1.12], "at_the_core": {"+1/−1": 0.75}, "binding_eV_with_the_Fermi_level_at_the_window's_ends": [0.24, -0.16]}, "HSE06": {"crystal's_gap": 1.52, "in_the_perfect_crystal": "none found", "window": [0.86, 1.46], "at_the_core": {"+1/−1": 1.08}, "binding_eV_with_the_Fermi_level_at_the_window's_ends": [0.26, -0.17]}}, "by_place": {"about": "r²SCAN's binding at each unlike place that it relaxed, with the charge −1 there and in the perfect crystal.", "columns": ["x from the core's middle (Å)", "y", "the clean site's volume (% over the crystal's)", "nearest atoms", "binding (eV)"], "rows": [[12.6, -10.8, 0.0, "4 Te at 2.75 Å", 0.01, "between the dislocations"], [2.4, 4.2, 3.2, "4 Te at 2.76–2.85 Å", -0.16], [-1.6, 4.2, 1.9, "4 Te at 2.76–2.86 Å", -0.2], [2.5, 4.3, 1.2, "4 Te at 2.76–2.85 Å", -0.21], [4.3, 0.6, -0.9, "4 Te at 2.71–2.77 Å", -0.24], [-0.7, 0.5, -3.2, "4 Te at 2.72–2.89 Å", -0.48], [0.3, 0.4, -3.4, "4 Te at 2.71–2.91 Å", -0.53], [-0.8, 0.4, -3.2, "4 Te at 2.72–2.90 Å", -0.54]]}, "structures_in_r²SCAN": {"about": "Of the main states. Atoms are given in Å from the guest, with z along the line, and at the core y normal to {111}. The crystal's nearest neighbours are 2.84 Å apart. A Löwdin charge depends on its basis, and suits only a comparison of the two places.", "clean_core": {"period_ang": 9.27, "in_9.27_ang_of_line": {"rings_of_3_4_5_or_7_atoms": {"4": 1}, "atoms_without_their_four_usual_neighbours": {"Te bonded to 3 Cd": 2}}, "shortest_and_longest_bonds_ang": {"Cd–Te": [2.76, 2.94]}, "least_and_greatest_bond_angle_deg": [84, 134]}, "at_the_core": {"ang_from_the_core's_middle": 0.8, "side": "away from the extra half-plane (stretched)", "clean_site's_Voronoi_volume_percent_over_the_crystal's": -3.2, "clean_site's_neighbours": {"Te": 4}, "electron's_potential_energy_at_the_clean_site_over_the_far_atoms'_eV": 0.51, "nearest_atoms": "4 Te at 2.70–2.78 Å", "ang_off_its_site": 1.55, "host_atoms_that_moved_over_0.3_bonds": 1, "Lowdin_charge_e": 0.59, "moment_added_to_the_cell_muB": 0.0, "charge_correction_eV": 0.06, "atoms": ["Li 0.00 0.00 0.00", "Te 1.31 -1.05 -2.12", "Te -0.50 2.65 -0.53", "Te 1.10 -1.08 2.29", "Te -2.50 -1.19 -0.27", "Te -2.60 -1.20 -3.08", "Cd 2.14 3.64 -0.37", "Cd -1.83 3.58 1.74", "Cd 3.74 -0.11 2.34", "Cd 0.21 -0.18 -4.53", "Cd 1.46 -3.84 -1.94", "Cd 3.93 -0.12 -2.31", "Cd -0.03 -0.15 4.66", "Cd -2.56 -3.97 0.56", "Te 3.56 2.72 1.98", "Cd 1.36 -3.84 2.73", "Cd -1.89 3.56 -2.83", "Te -0.50 2.67 4.15", "Cd -5.00 -0.07 0.86"]}, "in_the_perfect_crystal": {"nearest_atoms": "4 Te at 2.75 Å", "ang_off_its_site": 0.01, "host_atoms_that_moved_over_0.3_bonds": 0, "Lowdin_charge_e": 0.58, "moment_added_to_the_cell_muB": 0.0, "charge_correction_eV": 0.06, "atoms": ["Li 0.00 0.00 0.00", "Te 1.29 -0.92 -2.24", "Te -2.59 -0.92 0.00", "Te 0.00 2.75 0.00", "Te 1.29 -0.92 2.25", "Cd 2.61 3.76 0.00", "Cd 3.95 -0.03 -2.32", "Cd -1.30 3.76 2.26", "Cd -2.68 -3.71 0.00", "Cd 3.94 -0.03 2.33", "Cd -1.30 3.77 -2.26", "Cd -3.99 -0.03 -2.26", "Cd -3.99 -0.03 2.26", "Cd 1.34 -3.72 -2.32", "Cd 0.04 -0.03 -4.58", "Cd 0.04 -0.03 4.59", "Cd 1.34 -3.71 2.33"]}}, "notes_on_the_results": {"doubts": ["In r²SCAN the defect is hardly bound or is repelled, so the value is only that of the best place tried, 1 Å from the core's middle, and would tend to zero farther out."]}, "run_times": ["r²SCAN relaxation of the host alone in the dipole's cell, with a search for lower electronic states, in our DFT code (576 atoms): 81 s on one H200.", "a search of a defect's sites and shapes, with the learned potential PET-MAD, 2 runs (576 atoms): 124 to 278 s each on 16 vCPUs (AMD EPYC, Intel Xeon).", "r²SCAN relaxation of the defect in the dipole's cell, with a search for lower electronic states, in our DFT code, 35 runs (576 atoms): 70 to 529 s each on one H100.", "relaxations with a learned potential, and not DFT, 8 runs (576 atoms): 3 to 20 s each on one shared H100.", "r²SCAN relaxation of the host after the guest has left, in the dipole's cell, with a search for lower electronic states, in our DFT code, 10 runs (576 atoms): 86 to 126 s each on one H100.", "HSE06 single point of the defect in the dipole's cell, with a search for lower electronic states, in our DFT code, 4 runs (576 atoms): 166 to 178 s each on one H100.", "HSE06 single point of the host alone in the dipole's cell, with a search for lower electronic states, in our DFT code (576 atoms): 143 s on one H200.", "r²SCAN relaxation of carriers that the clean core traps, in the dipole's cell, with a search for lower electronic states, in our DFT code, 7 runs (576 atoms): 87 to 180 s each on one H100.", "HSE06 single point of carriers that the clean core traps, in the dipole's cell, with a search for lower electronic states, in our DFT code, 3 runs (576 atoms): 159 to 165 s each on one H100.", "dielectric-dependent r²SCAN hybrid single point of the defect in the dipole's cell, with a search for lower electronic states, in our DFT code (576 atoms): 235 s on one H100.", "dielectric-dependent r²SCAN hybrid single point of the host alone in the dipole's cell, with a search for lower electronic states, in our DFT code (576 atoms): 204 s on one H200.", "r²SCAN relaxation of the host alone in the perfect supercell, with a search for lower electronic states, in our DFT code (576 atoms): 61 s on one H100.", "r²SCAN relaxation of the defect in the perfect supercell, with a search for lower electronic states, in our DFT code, 5 runs (576 atoms): 70 to 87 s each on one H100.", "HSE06 single point of the defect in the perfect supercell, with a search for lower electronic states, in our DFT code (576 atoms): 179 s on one H100.", "HSE06 single point of the host alone in the perfect supercell, with a search for lower electronic states, in our DFT code (576 atoms): 135 s on one H200.", "dielectric-dependent r²SCAN hybrid single point of the defect in the perfect supercell, with a search for lower electronic states, in our DFT code (576 atoms): 237 s on one H100.", "dielectric-dependent r²SCAN hybrid single point of the host alone in the perfect supercell, with a search for lower electronic states, in our DFT code (576 atoms): 201 s on one H200."]}